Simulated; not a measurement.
{"formula": "KSr2YBr8", "space_group": "P2/m", "property": "band gap", "method": {"name": "HSE06, without phonons or spin–orbit coupling, but for the values that name the coupling", "program": "dft"}, "notes": ["HSE06's band edges were sought on its k-mesh, at points where the ground state's bands lie at or near their edges, and where its own levels pointed to a narrower gap. So a place that symmetry doesn't fix is usually taken from those bands, and is only rough.", "Coordinates of k are in the reciprocal axes of the conventional cell."], "structure": {"cell": {"a": 6.713, "b": 9.208, "c": 7.043, "beta": 89.88}, "sites": [["K", "1a", 0, 0, 0], ["Sr", "2l", 0.5, 0.2488, 0.5], ["Y", "1b", 0, 0.5, 0], ["Br", "2m", 0.2538, 0, 0.6326], ["Br", "2n", 0.2392, 0.5, 0.6647], ["Br", "4o", 0.243, 0.2833, 0.1465]], "relaxed_in": "r²SCAN+rVV10", "starting_structure": "a calculated one from the Alexandria database"}, "values": {"band_gap_eV": 5.34, "gap_type": "indirect", "valence_top_at": "near k = (0.2, 0.5, 0.21)", "conduction_bottom_at": "zone-boundary point k = (0, 0, 0.5)", "least_direct_gap_eV": 5.38, "least_direct_gap_at": "Γ", "band_gap_with_spin_orbit_eV": 5.25}, "ground_state": {"method": "r²SCAN+rVV10", "program": "dft", "energy_above_hull_meV_per_atom": 61, "band_gap_eV": 4.55, "magnetic_order": "none"}, "notes_on_the_results": {"notes": ["The gap with spin–orbit coupling is HSE06's, less the 0.09 eV that the coupling takes from the gap in r²SCAN on this structure."], "on_the_method": {"known_error": "In our tests on ten ionic halides to which it gave 4 to 6 eV, HSE06 was 1.1 to 2.6 eV narrower than the measured band gap."}}, "run_times": {"this_property": ["HSE06 single point with band energies (12 atoms, 12 k-points, bands at 9 k-points): 16 s on 16 vCPUs (Intel Xeon).", "r²SCAN single point, 2 runs (12 atoms): 21 s (24 k-points) and 47 s (96 k-points) on 4 vCPUs (Intel Xeon).", "r²SCAN single point with band energies, 2 runs (12 atoms, 24 k-points): 8 s (bands at 51 k-points) and 9 s (bands at 64 k-points) on 16 vCPUs (Intel Xeon).", "r²SCAN single point with band energies (12 atoms, 24 k-points, bands at 10 k-points): 10 s on 4 vCPUs (Intel Xeon).", "r²SCAN+SOC single point with band energies (12 atoms, 24 k-points, with a search for the band edges over many further k-points): 11 s on 16 vCPUs (AMD EPYC).", "Together these used 17 vCPU-minutes.", "Of these, the runs added for a study of the band edges with spin–orbit coupling (methods run: r²SCAN, r²SCAN+SOC) used 13 vCPU-minutes.", "A calculation may also rest on runs that weren't added for it."]}}